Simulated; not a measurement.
{"material": "amorphous Pr₀.₈Zr₀.₂O₁.₆ on 4H-SiC", "family": "amorphous insulators on GaN and silicon carbide", "design": {"channel": "4H-SiC", "host": "Pr", "guest": "Zr", "share": 0.2, "nitrogen": 0}, "what": "one cell of amorphous Pr₀.₈Zr₀.₂O₁.₆", "formula": "Pr28Zr7O56", "method": "Quenched from the melt with the learned potential PET-MAD, which also gave the vibrations, and relaxed with its cell in r²SCAN (our DFT code). The gap with vibrations is from one snapshot, so its difference from the gap at rest is noisy. A gap is at Γ. It passes over one filled level for every 20 anions, and up to as many empty ones that are spread over fewer than ten atoms. The optical permittivity is from r²SCAN in VASP.", "check_against_measurements": {"summary": "Barriers for holes were compared with 18 photoemission values from three groups, mostly of simple oxides on GaN. A change of insulator within one group's values was 0.63 eV off, against 1.03 eV for predicting no change, but among the metal oxides alone it was hardly better than predicting no change. Barriers for electrons failed the same check (1.6 eV off, no better than no change), and oxynitrides, the interface's own dipole and the other properties are unchecked.", "properties": {"barrier for holes": {"bar": "missed, with an error in a change of 0.63 eV, where 0.5 was allowed and predicting no change gives 1.03", "least_change_taken_as_resolved": "0.65 eV"}}, "failed": {"barrier for electrons": "an error in a change of 1.63 eV, against a bar of 0.50 and 1.60 for predicting no change"}}, "known_limit": "Against 12 measured cases on GaN and SiC, ten of this method's conduction edges were within about 0.8 eV, as often high as low. MgO's was about 3 eV too low, and that of an oxide of Al and Ti 1.5 eV too high. So a change in the barrier for electrons between insulators was no better than predicting none. Where our DFT code holds a lanthanide's 4f shell in the core, it uses pslibrary's PAW files with an added f projector. That projector was set by agreement with VASP, so a repeat in VASP isn't wholly independent.", "caveats": ["The learned potential treated Pr as La. DFT has Pr with its 4f shell in the core, so the edges leave out any 4f levels.", "By our own rule, a cell is partly crystallised if its cations' strongest Bragg peak is over half a perfect crystal's. Glassy ones have 0.15 to 0.4 of it, and some lie between.", "The hybrid's gaps of these glasses can miss those of real films by about 2 eV either way. Silica's is 9.9 eV against a measured 8.9 (Afanas'ev and Stesmans, 2000), and MgO's barriers on GaN are 2.3 eV for holes and 0.1 for electrons, against a measured 1.2 and 2.8 (Supardan and colleagues, 2019)."], "quench_ps": 13.8, "partly_crystallised": true, "density_g_cm3": 6.289, "optical_permittivity_zz": 4.263, "gap_ev": {"r2scan": 3.707, "hse06": 4.669, "dielectric_dependent_pbe0": 5.273, "dielectric_dependent_pbe0_with_vibrations": 5.068}, "cations": {"Pr": {"anions_around": 6.643, "median_bond_angstrom": 2.457}, "Zr": {"anions_around": 5.714, "median_bond_angstrom": 2.086}}, "largest_force_left_ev_angstrom": 0.039, "structure_from_learned_potential": {"lattice_angstrom": [[11.382, 0.0, 0.0], [0.0, 11.382, 0.0], [0.0, 0.0, 11.382]], "sites_fractional": [["O", 0.532, 0.7635, 0.4491], ["Pr", 0.9266, 0.7601, 0.9394], ["O", 0.0499, 0.1025, 0.8373], ["O", 0.0395, 0.5932, 0.5304], ["Pr", 0.1129, 0.5832, 0.7449], ["Zr", 0.6309, 0.0998, 0.1578], ["O", 0.8205, 0.2144, 0.5627], ["O", 0.8448, 0.6952, 0.3682], ["Pr", 0.9302, 0.1003, 0.0217], ["O", 0.8499, 0.2193, 0.8772], ["Pr", 0.9523, 0.5923, 0.2256], ["O", 0.1326, 0.4677, 0.2197], ["O", 0.7059, 0.2433, 0.0747], ["O", 0.5425, 0.0686, 0.0041], ["O", 0.7895, 0.4119, 0.3856], ["Pr", 0.1637, 0.9371, 0.5325], ["Zr", 0.433, 0.4511, 0.9123], ["O", 0.5112, 0.2911, 0.6536], ["O", 0.2904, 0.5958, 0.6092], ["O", 0.0279, 0.3939, 0.7473], ["O", 0.0311, 0.566, 0.9766], ["Pr", 0.438, 0.7873, 0.267], ["Pr", 0.3841, 0.7188, 0.7558], ["O", 0.9323, 0.2404, 0.2027], ["Pr", 0.1655, 0.9336, 0.8503], ["O", 0.2063, 0.7287, 0.8741], ["Pr", 0.6768, 0.5949, 0.7563], ["O", 0.8569, 0.7321, 0.1261], ["O", 0.5756, 0.7947, 0.7347], ["Pr", 0.6128, 0.9106, 0.5621], ["O", 0.5708, 0.9619, 0.2651], ["Pr", 0.6349, 0.2576, 0.4945], ["O", 0.4781, 0.1956, 0.2178], ["O", 0.8081, 0.9333, 0.4982], ["Pr", 0.2132, 0.6079, 0.415], ["O", 0.1341, 0.2358, 0.0541], ["O", 0.0322, 0.8826, 0.6798], ["Pr", 0.9013, 0.7447, 0.5658], ["O", 0.4406, 0.6253, 0.9734], ["O", 0.5249, 0.0831, 0.501], ["Zr", 0.7598, 0.3409, 0.2162], ["O", 0.6226, 0.0566, 0.7442], ["Pr", 0.392, 0.0622, 0.3417], ["O", 0.0594, 0.1228, 0.5547], ["O", 0.6193, 0.4495, 0.9227], ["O", 0.358, 0.399, 0.0727], ["Pr", 0.8949, 0.4204, 0.572], ["Pr", 0.7695, 0.8551, 0.2664], ["O", 0.6104, 0.4446, 0.2269], ["O", 0.125, 0.7148, 0.1983], ["O", 0.2586, 0.473, 0.8569], ["Pr", 0.6493, 0.9165, 0.8971], ["O", 0.4347, 0.2727, 0.8812], ["O", 0.7686, 0.9936, 0.1089], ["Pr", 0.646, 0.2492, 0.8498], ["O", 0.718, 0.1812, 0.3087], ["Zr", 0.1868, 0.248, 0.4917], ["O", 0.0357, 0.9681, 0.324], ["Pr", 0.9001, 0.0714, 0.7078], ["O", 0.7556, 0.5998, 0.5719], ["O", 0.8454, 0.9472, 0.8697], ["O", 0.4747, 0.5242, 0.7373], ["O", 0.3002, 0.9615, 0.1706], ["Pr", 0.3577, 0.1658, 0.0424], ["Pr", 0.1696, 0.2729, 0.8385], ["Zr", 0.1015, 0.2988, 0.2191], ["O", 0.0403, 0.3047, 0.4055], ["Pr", 0.8883, 0.4248, 0.9032], ["O", 0.2795, 0.4078, 0.4545], ["Pr", 0.6504, 0.5867, 0.4], ["Pr", 0.9113, 0.1272, 0.3966], ["O", 0.2875, 0.1007, 0.5111], ["O", 0.2693, 0.2918, 0.6526], ["Pr", 0.4092, 0.1137, 0.6931], ["O", 0.361, 0.5979, 0.2646], ["O", 0.7235, 0.7153, 0.9222], ["O", 0.2403, 0.2209, 0.3055], ["O", 0.0615, 0.9251, 0.0487], ["O", 0.6238, 0.7138, 0.2283], ["Zr", 0.141, 0.8897, 0.207], ["O", 0.2901, 0.0898, 0.8644], ["O", 0.2529, 0.8316, 0.3753], ["O", 0.8286, 0.4705, 0.1109], ["Pr", 0.6498, 0.5953, 0.0708], ["Pr", 0.2252, 0.5883, 0.0508], ["Pr", 0.4093, 0.3984, 0.271], ["O", 0.9089, 0.6406, 0.7634], ["O", 0.3082, 0.9065, 0.6851], ["O", 0.7682, 0.4078, 0.735], ["O", 0.5132, 0.4394, 0.4707], ["Zr", 0.3955, 0.4268, 0.6055]]}, "structure_after_r2scan": {"lattice_angstrom": [[11.606, -0.077, -0.046], [-0.077, 11.218, 0.004], [-0.046, 0.004, 11.114]], "sites_fractional": [["O", 0.5327, 0.7536, 0.452], ["Pr", 0.9237, 0.7622, 0.9297], ["O", 0.0487, 0.1017, 0.8422], ["O", 0.0415, 0.5969, 0.5269], ["Pr", 0.1187, 0.585, 0.7428], ["Zr", 0.6243, 0.0924, 0.1626], ["O", 0.8241, 0.2151, 0.5644], ["O", 0.8499, 0.6895, 0.363], ["Pr", 0.9303, 0.0975, 0.0223], ["O", 0.8541, 0.2235, 0.8775], ["Pr", 0.9535, 0.5931, 0.2127], ["O", 0.129, 0.4693, 0.2214], ["O", 0.6921, 0.2387, 0.0711], ["O", 0.5296, 0.0415, 0.0166], ["O", 0.7869, 0.4092, 0.384], ["Pr", 0.1646, 0.9367, 0.5381], ["Zr", 0.4341, 0.4499, 0.9151], ["O", 0.5114, 0.2988, 0.6555], ["O", 0.2886, 0.6011, 0.6091], ["O", 0.0309, 0.3924, 0.7411], ["O", 0.0317, 0.5702, 0.982], ["Pr", 0.4403, 0.7855, 0.2681], ["Pr", 0.3835, 0.7223, 0.7588], ["O", 0.9317, 0.2385, 0.2003], ["Pr", 0.167, 0.9343, 0.8546], ["O", 0.2114, 0.7281, 0.8787], ["Pr", 0.667, 0.5936, 0.7488], ["O", 0.8475, 0.732, 0.1163], ["O", 0.5718, 0.8001, 0.7326], ["Pr", 0.6123, 0.9137, 0.5563], ["O", 0.5707, 0.9599, 0.2833], ["Pr", 0.6395, 0.259, 0.5001], ["O", 0.4784, 0.1962, 0.2246], ["O", 0.8063, 0.9296, 0.4939], ["Pr", 0.2116, 0.6087, 0.4073], ["O", 0.1367, 0.2321, 0.0555], ["O", 0.036, 0.8702, 0.6886], ["Pr", 0.9029, 0.7427, 0.5632], ["O", 0.4431, 0.6248, 0.9796], ["O", 0.5215, 0.0868, 0.506], ["Zr", 0.7549, 0.3383, 0.2113], ["O", 0.6227, 0.0635, 0.7444], ["Pr", 0.3881, 0.0623, 0.347], ["O", 0.0604, 0.12, 0.5589], ["O", 0.6161, 0.4551, 0.9178], ["O", 0.3526, 0.3928, 0.0723], ["Pr", 0.8959, 0.426, 0.5684], ["Pr", 0.7669, 0.8524, 0.2677], ["O", 0.6113, 0.4456, 0.2221], ["O", 0.1254, 0.7143, 0.2058], ["O", 0.2601, 0.4732, 0.8597], ["Pr", 0.6506, 0.9181, 0.8949], ["O", 0.4465, 0.2683, 0.8866], ["O", 0.7649, 0.9944, 0.1123], ["Pr", 0.6525, 0.2567, 0.8469], ["O", 0.7189, 0.1787, 0.3112], ["Zr", 0.1866, 0.2477, 0.4953], ["O", 0.0406, 0.9707, 0.328], ["Pr", 0.9034, 0.0771, 0.7092], ["O", 0.7576, 0.6023, 0.5691], ["O", 0.8439, 0.9495, 0.8683], ["O", 0.4709, 0.5295, 0.7374], ["O", 0.3004, 0.9638, 0.17], ["Pr", 0.3583, 0.164, 0.0464], ["Pr", 0.1674, 0.2731, 0.8409], ["Zr", 0.101, 0.2974, 0.2201], ["O", 0.0408, 0.306, 0.4091], ["Pr", 0.8928, 0.434, 0.8923], ["O", 0.2834, 0.4099, 0.4498], ["Pr", 0.6529, 0.5846, 0.3945], ["Pr", 0.9119, 0.1299, 0.3957], ["O", 0.2862, 0.1012, 0.5182], ["O", 0.2728, 0.2962, 0.6556], ["Pr", 0.4111, 0.1193, 0.6992], ["O", 0.3557, 0.5984, 0.2539], ["O", 0.7253, 0.7143, 0.9078], ["O", 0.2387, 0.2198, 0.3075], ["O", 0.0601, 0.9211, 0.0481], ["O", 0.6213, 0.7161, 0.2258], ["Zr", 0.143, 0.8912, 0.21], ["O", 0.2848, 0.097, 0.8636], ["O", 0.2574, 0.8346, 0.3794], ["O", 0.826, 0.4667, 0.1016], ["Pr", 0.658, 0.5984, 0.0666], ["Pr", 0.2292, 0.5853, 0.0537], ["Pr", 0.4122, 0.3989, 0.2726], ["O", 0.912, 0.6264, 0.761], ["O", 0.3069, 0.9082, 0.6907], ["O", 0.761, 0.405, 0.7272], ["O", 0.5162, 0.4403, 0.4663], ["Zr", 0.3965, 0.43, 0.6019]]}, "run_times": ["r²SCAN and HSE06 on the channel's crystal in our DFT code (8 atoms): 8 s on 16 vCPUs (Intel Xeon).", "melt, quench and vibrations of the glass with PET-MAD, 6 runs (91 atoms): 1,418 to 2,698 s each on 4 vCPUs (AMD EPYC).", "r²SCAN relaxation of the glass in our DFT code, 6 runs (91 atoms): 192 to 502 s each on 16 vCPUs (AMD EPYC, Intel Xeon).", "levels of the glass in our DFT code, once with HSE06 and twice with dielectric-dependent PBE0, 6 runs (91 atoms): 203 to 387 s each on 16 vCPUs (AMD EPYC, Intel Xeon).", "melt and quench of the insulator on the channel with PET-MAD, 10 runs (271 atoms): 1,052 to 3,157 s each on 16 vCPUs (AMD EPYC).", "r²SCAN relaxation of the stack in our DFT code, 10 runs (367 atoms): 281 to 550 s each on 16 vCPUs (AMD EPYC, Intel Xeon)."]}